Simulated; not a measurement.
{"formula": "Sr2ScSbO6", "space_group": "P2_1/c", "property": "point defect", "of": {"defect": "F on O's site", "site": ["O", "4e", 0.2001, 0.0074, 0.2568]}, "method": {"name": "r²SCAN supercell at one k-point, searched from several starting structures in PBEsol, corrected for its size, and set against HSE06's band edges", "program": "VASP 6.6.1, with our DFT code for the band edges and the permittivity, and pydefect 0.10.1 for the correction"}, "notes": ["The remaining notes are on the crystal's structure and ground state.", "The gap in r²SCAN is typically 20 to 30% too narrow, by our tests."], "caution": "Some of these results are doubtful; see the notes after them.", "values": {"host_band_gap_eV": 5.71, "stable_charges": [1, -1], "transition_levels": [{"charges": "+1/-1", "above_valence_band_eV": 4.23, "below_conduction_band_eV": 1.47}], "formation_energy_with_fermi_level_at_valence_band_top_eV": {"+1": -2.12, "0": 2.39, "-1": 6.34}, "formation_energy_with_fermi_level_in_mid_gap_eV": 0.74, "growth_for_these_energies": {"favours_the_defect": "most", "chemical_potentials_from_elements_at_0_K_eV": {"F": -4.01, "O": -2.35}, "in_equilibrium_with": ["elemental Sb", "solid SrF₂ from the Materials Project", "solid Sc₂O₃ from the Materials Project", "solid SrSb₂O₄ (structure by analogy)"]}, "capture_of_a_carrier": {"charge_before": -1, "captures": "hole", "zero_phonon_line_eV": 3.95, "relaxation_energy_eV": 1.35, "mean_phonon_energy_meV": 68, "huang_rhys_factor": 19.8, "classical_barrier_to_nonradiative_capture_eV": 1.25, "emission_peak_if_radiative_eV": 2.6, "emission_width_at_300_K_eV": 0.77}}, "structure": {"cell": {"a": 5.7, "b": 5.689, "c": 9.848, "beta": 125.3}, "sites": [["Sr", "4e", 0.254, 0.0167, 0.7503], ["Sc", "2a", 0, 0, 0], ["Sb", "2d", 0.5, 0, 0.5], ["O", "4e", 0.2001, 0.0074, 0.2568], ["O", "4e", 0.2641, 0.7212, 0.0296], ["O", "4e", 0.3098, 0.2333, 0.0297]], "relaxed_in": "r²SCAN", "starting_structure": "a calculated one from the Materials Project"}, "ground_state": {"method": "r²SCAN", "program": "our DFT code", "energy_above_hull_meV_per_atom": 0, "magnetic_order": "none"}, "notes_on_the_results": {"notes": ["Charges from +1 to −1 were calculated, in a supercell of 80 atoms whose images lie 11.4 Å apart. There, at one mean-value k-point, away from Γ, VASP relaxed 13 defect structures with PBEsol, and then, with r²SCAN, the best at each charge that the defect held. A relaxation stops, often at its first step in the second functional, once it is predicted to gain under 4 meV more in the first or 8 meV in the second, and that gain is counted. One that runs out of steps may have up to 50 meV left. The size correction (after Kumagai and Oba) uses a static permittivity of 18 to 21 by axis. Of three sites it is on the one that is lowest at a charge of +1, by 0.00 and 0.01 eV in PBEsol. Its other charges were started only there, and on another site its levels may differ.", "Aligned by the mean electrostatic potential, HSE06's valence-band top lies 0.79 eV below r²SCAN's, and its conduction-band bottom 0.44 eV above r²SCAN's, whose gap is 4.47 eV with the supercell's settings. These values leave out spin–orbit coupling, which hardly changes the ground state's gap. Unless it is said below, a deep level stays put while those edges move, so its depth changes by that edge's shift.", "The level (+1/−1) takes more than one electron at once (negative U), and there the charge 0 lies 0.28 eV higher.", "At a charge of +1, it has 1 Sb at 2.14 Å, 1 Sc at 2.19 Å and 3 Sr at 2.58 to 3.08 Å, where O had 1 Sb at 1.98 Å, 1 Sc at 2.09 Å and 3 Sr at 2.55 to 3.00 Å. At a charge of −1, it has 1 Sc at 2.00 Å and 2 Sr at 2.36 to 2.51 Å, where O had 1 Sb at 1.98 Å, 1 Sc at 2.09 Å and 2 Sr at 2.55 to 2.73 Å (of which 1 Sb is now 2.55 Å away), and lies 0.7 Å off the site.", "At a charge of −1 the defect can capture a hole from the valence-band top, which frees 3.95 eV. The atoms then move, by 3.2 amu^½ Å in mass-weighted distance, and give 1.35 eV to phonons, so the emission peaks at 2.60 eV. Of that relaxation, 0.37 eV is the correction for the cell's size, mostly for the ions' polarisation beyond it. The motion and its forces are only those within the cell. By the forces that set off that motion, the phonons' mean energy is 68 meV, and so the Huang–Rhys factor is 20. That makes the band 0.72 eV wide at half its height in the cold, and 0.77 eV at 300 K. The two states' parabolas cross 1.3 eV up, which is the classical barrier to capture without light. Any error in HSE06's gap passes into these energies. This capture is at the level (0/−1), 3.95 eV above the valence-band top and 1.75 eV below the conduction-band bottom. That isn't among the levels above, since the state at a charge of 0 misses being stable by 0.28 eV where it comes nearest. In that state, with one unpaired electron and 32% of the atoms' spin on one Sb, it has 1 Sc at 2.05 Å, 1 Sb at 2.39 Å and 2 Sr at 2.45 to 2.68 Å, where O had 1 Sb at 1.98 Å, 1 Sc at 2.09 Å and 2 Sr at 2.55 to 2.73 Å, and lies 0.4 Å off the site. Stiff modes rule the phonons' mean energy, so the Huang–Rhys factor is a lower bound. The hole is taken from its band's edge, though by this method it first traps itself in this crystal, by 0.47 eV, which would lower the zero-phonon line by as much. In our tests in GaN, this method's emission peaks were 0.15 to 0.9 eV too low.", "F₂ and O₂ are taken as no richer than at 1000 K and 1 bar, and all else is at 0 K. With the Fermi level less than 2.12 eV above the valence-band top its energy is below zero, so it would form until it had pushed the Fermi level back.", "Only the nearest neighbours are listed, so longer bonds may be left out. HSE06 often makes so wide a gap too narrow, by a few tenths of an eV or, in the widest, by over 2 eV, so levels may lie further from one edge or both than is given, and one just inside the true gap may be missed. The edges' error also passes into the formation energies of charged states, and of those with a shallow or localised carrier."], "on_the_method": {"known_error": "Twenty donors' levels were 0.15 eV from measured ones on average, but the seven deeper than 0.1 eV were 0.4 off and the worst 1.4; formation energies were 0.5 eV off for Schottky and Frenkel pairs, nearly all in halides, and a like calculation of neutral oxygen vacancies was 0.8 eV off."}}, "run_times": {"this_property": ["Our DFT code, r²SCAN single point (20 atoms, 36 k-points): 11 s on 4 vCPUs (Intel Xeon 6975P-C).", "Our DFT code, HSE06 single point with band energies (20 atoms, 24 k-points, bands at 3 k-points): 95 s on 16 vCPUs (Intel Xeon).", "Our DFT code, r²SCAN single point with band energies (20 atoms, 80 k-points, bands at 4 k-points): 30 s on 4 vCPUs (Intel Xeon).", "Our DFT code, r²SCAN DFPT Γ-point phonons, permittivity and Born charges with their ground state (20 atoms, 36 k-points, further k-points of its own for the field's response): 43 s on 16 vCPUs (AMD EPYC).", "pydefect, finite-size charge corrections, 13 runs: 2 s each on 4 vCPUs (Intel Xeon), summing to 26 s.", "Its runs, timed or not, include those on the perfect crystal, and any on an element, but not those behind its hull of competing phases."]}}